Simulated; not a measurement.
{"formula": "Ge5AsTe4", "space_group": "I4/mmm", "property": "electric field gradients and quadrupole couplings", "method": {"name": "r²SCAN+rVV10", "program": "dft", "known_error": "In our tests on 74 crystals, 83 quadrupole couplings of various elements lay typically 10% from the measured ones, and within 25% four times in five, though small ones can be far off."}, "notes": ["Spin–orbit coupling is left out, which can move the gradients at and beside Te. In our tests it moved some heavy elements' by next to nothing, and Bi's in Bi₂Se₃ by over half."], "caution": "Some of these results are doubtful; see the notes after them.", "values": {"sites": null}, "structure": {"cell": {"a": 4.096, "c": 29.523}, "sites": [["Ge", "2a", 0, 0, 0], ["Ge", "4e", 0, 0, 0.2038], ["Ge", "4e", 0, 0, 0.4121], ["As", "2b", 0, 0, 0.5], ["Te", "4e", 0, 0, 0.0991], ["Te", "4e", 0, 0, 0.3009]], "relaxed_in": "r²SCAN+rVV10", "starting_structure": "a calculated one from the Alexandria database"}, "ground_state": {"method": "r²SCAN+rVV10", "program": "dft", "energy_above_hull_meV_per_atom": 113, "magnetic_order": "none"}, "notes_on_the_results": {"notes": ["The gradients are for atoms at rest. Vzz is the tensor's principal value of largest size, in 10²¹ V/m², and η its asymmetry. C_Q is the size of eQVzz/h, for ⁷⁵As, which has spin 3/2 and Q = +311 mb (Stone, IAEA, INDC(NDS)-0833, 2021). A site's number counts its element's sites in the structure's order. None is given as a value, since a gradient at As didn't settle.", "The gradient at As didn't settle, since its Vzz of about −0.23 changes by 0.46 on a coarser mesh of k-points.", "Vzz at other sites: Ge1 +2.53, Ge2 +1.54, Ge3 −0.99, Te1 −9.72, Te2 −9.05.", "At another element's site that isn't called unsure, a coarser mesh of k-points may change the gradient by up to a quarter, or by 0.04 × 10²¹ V/m² where it is small."]}, "run_times": {"this_property": ["r²SCAN+rVV10 single point with electric field gradients, 2 runs (10 atoms): 17 s (1,600 k-points) and 20 s (1,024 k-points) on 16 vCPUs (AMD EPYC)."]}}